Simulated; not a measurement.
{"formula": "Rb3Ag2NiBr9", "space_group": "P-3m1", "property": "relaxed structure and formation energy", "method": {"name": "r²SCAN+U+rVV10 (U = 2.4 eV on Ni)", "program": "dft", "known_error": "On oxides and halides with a U in our tests, it missed measured formation enthalpies by 0.03 eV per atom and volumes by 2% on average. Its competing phases and elements may have used any of our builds. Put on one zero, their energies agreed within 0.13 meV per atom in nine of ten, but about one magnetic run in fifty ended in another state."}, "notes": ["A learned potential took the relaxation's first steps, and DFT finished it. No distortion of lower symmetry was looked for, except any that an order of spins or orbitals brings, so the crystal may be unstable against one.", "The hull is built from a list of measured and predicted phases of these elements, in the same method. Most of those were relaxed by a learned potential and then loosely by DFT, which in a few left the potential's cell as it was.", "The energies of the metals with a U, and of O₂, F₂ and Cl₂, each have a shift that is fitted to measured formation enthalpies.", "The states at the Fermi level are averaged over about 0.1 eV.", "A label such as Rb1 counts that element's sites, in the structure's order.", "The formation energy is relative to bcc Rb, fcc Ag, Ni's fitted energy and solid Br₂.", "Our list of phases has no other structure of this formula, so none was compared.", "r²SCAN+U+rVV10 can choose the wrong magnetic order, or give one to a crystal that really has none."], "caution": "Some of these results are doubtful; see the notes after them.", "structure": {"cell": {"a": 7.433, "c": 9.143}, "sites": [["Rb", "1a", 0, 0, 0], ["Rb", "2d", "1/3", "2/3", 0.3379], ["Ag", "2d", "1/3", "2/3", 0.8293], ["Ni", "1b", 0, 0, 0.5], ["Br", "3e", 0.5, 0, 0], ["Br", "6i", 0.1607, 0.8393, 0.6606]], "relaxed_in": "r²SCAN+U+rVV10 (U = 2.4 eV on Ni)", "before_relaxation": {"source": "a calculated one from the Alexandria database", "space_group": "P-3m1", "cell": {"a": 7.588, "c": 9.202}, "sites": [["Rb", "1a", 0, 0, 0], ["Rb", "2d", "1/3", "2/3", 0.3256], ["Ag", "2d", "1/3", "2/3", 0.824], ["Ni", "1b", 0, 0, 0.5], ["Br", "3e", 0.5, 0, 0], ["Br", "6i", 0.1556, 0.8444, 0.6551]]}}, "values": {"formation_energy_eV_per_atom": -1.069, "energy_above_hull_meV_per_atom": 34, "band_gap_eV": 0.0, "states_at_fermi_level_per_eV_per_atom": 0.24, "unenhanced_sommerfeld_coefficient_mJ_per_K2_per_mol_of_atoms": 0.58, "density_g_per_cm3": 4.74, "volume_Å3_per_atom": 29.17, "magnetic_order": "antiferromagnetic", "kind_of_order_is_decided_in_this_method": true, "net_moment_μB_per_formula_unit": 0.0, "dimensions_of_bonding": 3, "is_polar": false, "nearest_neighbours_Å": {"Ni–Br": 2.54, "Ag–Br": 2.65, "Rb–Br": 3.69}, "neighbours": {"Rb1": "12 Br (6 at 3.72 and 6 at 3.73 Å) [RbBr₁₂ cuboctahedron]", "Rb2": "12 Br (3 at 3.69, 6 at 3.72 and 3 at 3.76 Å) [RbBr₁₂ cuboctahedron]", "Ag": "6 Br (3 at 2.65 and 3 at 2.71 Å) [AgBr₆ octahedron]", "Ni": "6 Br at 2.54 Å [NiBr₆ octahedron]", "Br1": "2 Ag at 2.65 Å (180° apart) and 4 Rb (2 at 3.72 and 2 at 3.76 Å)", "Br2": "1 Ni at 2.54 Å, 1 Ag at 2.71 Å (Ni–Br–Ag 179°) and 4 Rb (1 at 3.69, 2 at 3.72 and 1 at 3.73 Å)"}, "lowest_mixture_of_other_formulas": [{"formula": "RbAgBr3", "space_group": "Pm-3m", "share_of_atoms": 0.667, "formation_energy_eV_per_atom": -1.045, "structure_is_by_analogy": true}, {"formula": "RbNiBr3", "space_group": "P6_3/mmc", "share_of_atoms": 0.333, "formation_energy_eV_per_atom": -1.217, "structure_is_from": "the Materials Project"}], "energy_above_that_mixture_meV_per_atom": 34}, "notes_on_the_results": {"notes": ["Through its 6 Br, Ag shares corners with 3 Ag (Ag–Br–Ag 180°) and 3 Ni. Through its 6 Br, Ni shares corners with 6 Ag. That count leaves out Rb.", "Occupations of the d shells' natural orbitals, out of 1 for each spin, with U = 2.4 eV on Ni: Ni, majority 1.00 × 3, 0.98 × 2 and minority 1.00 × 3, 0.23 × 2.", "The electrons with a U may settle in several states, and this is the lowest that a search found in this cell.", "Its Fermi level lies about 0.5 eV below a gap of about 1.2 eV, with 4 holes between them for every 30 atoms.", "The crystal comes out as a metal with its U, which suits insulators: a U favours moments, and an order of charges or orbitals that would open a gap can be missed."]}, "run_times": {"relaxation_and_ground_state": ["The learned potential PET-OMat, first guess at the structure, which DFT may not use (15 atoms): 12 s on 4 vCPUs (Intel Xeon).", "r²SCAN+U+rVV10 single point, 5 runs: from 13 s (15 atoms, 18 k-points, spin-polarised) to 28 s (15 atoms, 100 k-points, light settings) on 4 vCPUs, summing to 90 s.", "r²SCAN+U+rVV10 single point, 17 runs (spin-polarised): from 7 s (15 atoms, 144 k-points, light settings) to 54 s (30 atoms, 72 k-points, light settings) on 16 vCPUs, summing to 7.1 min.", "r²SCAN+U+rVV10 search for the lowest filling of the orbitals, 2 runs (spin-polarised, light settings): 24 s (15 atoms, 9 k-points) and 30 s (30 atoms, 4 k-points) on 4 vCPUs (AMD EPYC).", "r²SCAN+U+rVV10 relaxation (15 atoms, 100 k-points, spin-polarised, 5 steps): 29 s on 16 vCPUs (Intel Xeon).", "r²SCAN+U+rVV10 single point with band energies (30 atoms, 144 k-points, bands at 51 k-points, spin-polarised): 1.9 min on 16 vCPUs (Intel Xeon).", "Together these used 2.7 vCPU-hours."]}}